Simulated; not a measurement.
{"formula": "LiTaO3", "space_group": "R-3c", "property": "electric field gradients and quadrupole couplings", "method": {"name": "r²SCAN", "program": "dft", "known_error": "In our tests on 74 crystals, 83 quadrupole couplings of various elements lay typically 10% from the measured ones, and within 25% four times in five, though small ones can be far off."}, "notes": ["The gradients are for atoms at rest. Vzz is the tensor's principal value of largest size. A coupling is the size of eQVzz/h, for the isotope's tabulated quadrupole moment Q (Stone, IAEA, INDC(NDS)-0833, 2021).", "Spin–orbit coupling is left out, which can move the gradients at and beside Ta. In our tests it moved some heavy elements' by next to nothing, and Bi's in Bi₂Se₃ by over half.", "The remaining notes are on the crystal's structure and ground state.", "In a wide-gap oxide of Ti, V, Nb, Ta, Mo or W, the gap in r²SCAN is typically 0 to 15% below the measured edge of absorption, by our tests."], "structure": {"cell": {"a": 5.181, "c": 13.685}, "sites": [["Li", "6a", 0, 0, 0.25], ["Ta", "6b", 0, 0, 0], ["O", "18e", 0.379, 0, 0.25]], "relaxed_in": "r²SCAN", "starting_structure": "a calculated one from the Open Quantum Materials Database"}, "values": {"sites": {"Li": {"Vzz_1e21_V_per_m2": 0.25, "asymmetry": 0.0, "Vzz_axis": "along c", "isotope": "7Li", "quadrupole_coupling_size_MHz": 0.242, "highest_NQR_line_MHz": 0.121}, "Ta": {"Vzz_1e21_V_per_m2": -1.28, "asymmetry": 0.0, "isotope": "181Ta", "quadrupole_coupling_size_MHz": 97.9, "highest_NQR_line_MHz": 21.0}, "O": {"Vzz_1e21_V_per_m2": 1.68, "asymmetry": 0.09, "isotope": "17O", "quadrupole_coupling_size_MHz": 1.04, "highest_NQR_line_MHz": 0.312}}}, "ground_state": {"method": "r²SCAN", "program": "dft", "energy_above_hull_meV_per_atom": 17, "magnetic_order": "none"}, "notes_on_the_results": {"notes": ["The remaining notes are on the crystal's structure and ground state.", "The crystal lies 17 meV per atom above another structure of this formula, a measured one (COD 2101846) in space group R3c."]}, "run_times": {"this_property": ["r²SCAN single point with electric field gradients (10 atoms, 7×7×7 k-mesh): 6 s on 4 vCPUs (AMD EPYC)."]}}